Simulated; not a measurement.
{"title": "Later ligand exchange, on amorphous SiO₂ with 4.1 OH per nm²: first SnCl₄ binds at O–H and loses Cl as HCl; and in this step the grafted group loses Cl as HCl to another O–H", "sort": "later ligand exchange", "process": "Steps of this sort occur in a precursor's half-cycle of atomic layer deposition. These molecules and this surface are one of many combinations that were calculated for comparison, and need not be a working process.", "equation": "O–H* + O–SnCl₃* → (O)₂SnCl₂* + HCl", "notation": "A star marks what is bound to the surface. The atoms before a grafted atom count the surface's hydrogens that its ligands have taken, and it may be bonded to more.", "surface": "amorphous SiO₂ with 4.1 OH per nm², carrying the product of O–H* + SnCl₄ → O–SnCl₃* + HCl. Its Sn atom is bonded to one O and one OH of the face's own", "molecules": ["SnCl₄, tin tetrachloride", "HCl, hydrogen chloride"], "series": [{"series": "on several surfaces: first SnCl₄ binds at X–H and loses Cl as HCl; and in this step the grafted group loses Cl as HCl to another X–H", "what_changes": "the surface", "here": "amorphous SiO₂ with 4.1 OH per nm²"}, {"series": "on amorphous SiO₂ with 4.1 OH per nm²: first MCl₄ binds at O–H and loses Cl as HCl; and in this step the grafted group loses Cl as HCl to another O–H", "what_changes": "the central atom M", "here": "Sn"}, {"series": "on amorphous SiO₂ with 4.1 OH per nm²: first SnL₄ binds at O–H and loses L as HL; and in this step the grafted group loses L as HL to another O–H", "what_changes": "the ligand L", "here": "Cl"}], "method": {"slab": "The slab was cut from a glass that the learned potential PET-MAD-S 1.6 quenched from the melt, and that r²SCAN+rVV10 relaxed to zero stress. Its lower part is held, and the cut bonds there are capped with H or OH. That potential chose which silanols to condense, and annealed the top, and r²SCAN+rVV10 then chose among several forms. This is one patch of 1.5 nm² of one glass, whose sites differ from each other and from other patches'. It has strained small rings, and hollows about 5 Å deep. The first exchange was kept to silanols with another Si's within 3.2 Å, so that a second is in reach. For this record DFT relaxed all but the 34 held atoms of the slab's 104 (SnSi₂₉H₁₁O₆₀Cl₃), in a periodic cell of 12.05 by 12.04 Å at 91° (1.45 nm²) that is 25 Å high.", "dft": "Plane-wave PAW DFT in our DFT code, with a cutoff of 540 eV (around which the plane waves fade out), the Γ point alone, Gaussian smearing of 0.01 eV and a dipole correction. Each gas is one molecule in a box, at the same cutoff. Structures were converged on r²SCAN+rVV10's own forces, to 0.03 eV/Å unless a doubt says otherwise, by our optimiser, in which a learned potential only chooses the next point. Each energy is then a single point with a search for lower electronic states, magnetic ones included. The values in HSE06-D3(BJ), rev-vdW-DF2, RPBE and ωB97M-V are such single points on r²SCAN+rVV10's structures, and not those methods' own minima or saddles. RPBE has no dispersion term, so can put a state that dispersion binds, as it does a large adsorbed molecule, far too high.", "search": "Paths were searched with the potential PET-MAD (PET-MAD-S 1.6, learned from r²SCAN without spin), with D3(BJ) added. From 12 choices of reacting atoms it relaxed 202 poses with the bonds half made, tried to climb from 32 of them to saddles, and drove the bonds from 20 other starts, and found 49 paths, repeats included. The choices were of these sorts: at an OH bonded to one Si and one Sn, with that group's own hydrogen; at an OH bonded to one Si, with that group's own hydrogen. A second learned potential made 173 further searches for saddles. 8 of the lowest paths were then tried in DFT. The record gives one that runs downhill from the gas if there is one, and otherwise the lowest, preferring those without side reactions. Each saddle has a negative curvature in DFT, and was followed down on both sides. A lower path, or another reaction altogether, may exist.", "clusters": "A value “on a cluster” is the slab's in ωB97M-V, plus the named method's less ωB97M-V's on H5Cl3O2SiSn, which is cut from each structure around the reacting atoms, with H on its 4 cut bonds. A gas is its own cluster. Those runs are our DFT code's, all-electron and scalar-relativistic, with the functionals in x2c-TZVPPall with added diffuse functions, and with no counterpoise correction. CCSD(T) is on restricted Hartree–Fock orbitals, with a frozen core and frozen natural orbitals, in x2c-TZVPPall, and MP2 adds the step to x2c-QZVPPall with diffuse functions, without extrapolating. Whatever the cluster leaves out, such as most of a molecule's binding by dispersion, stays the hybrid's. As a test of the cut, the change from r²SCAN+rVV10 to ωB97M-V in the barrier differs by 0.02 eV between cluster and slab, or 2% of that value.", "zero_point_terms": "They are harmonic, from the vibrations of 8 atoms at and around the reacting bonds, with all the others held. Each is for r²SCAN+rVV10's own states, and needn't suit a method whose value is between others.", "warnings": "The optimiser's points go through the program's interface for dynamics, which can warn of a trajectory's energy whenever the search jumps to an unrelated structure. A real change of electronic state at a given structure shows against its single point, and is then listed as a doubt."}, "known_errors": ["This sort of step missed our check against measurements. Against 4 measured apparent activation energies, of silanes with silica's OH and of water with Al–CH₃, with zero-point terms added, r²SCAN+rVV10 was off by 0.27 eV on average (31% of their mean size), and too low in 2. On the same structures the error was 0.26 eV (30%) in HSE06-D3(BJ), 0.28 eV (33%) in rev-vdW-DF2, 0.48 eV (56%) in RPBE. Of 5 differences over 0.3 eV between those cases, r²SCAN+rVV10 had the right sign in 3, and was off by 0.45 eV (55%) on average. One reference was measured in supercritical CO₂, and one is our slope through two measured rates. No barrier of a metal precursor, or on a nitride, was checked. As a rough test of energies, one molecule's ligand exchanges in r²SCAN+rVV10 released this share of a whole cycle's measured heat, which includes the film's condensation: 72% for Al₂O₃.", "In 97 random steps of this kind, searched with one potential, a second search with twice the tries found a path more than 0.1 eV lower, or one with no barrier, in 16, where barriers averaged 0.9 eV. Three slower ones hadn't ended, and neither search can find a mechanism that wasn't among its routes.", "On our structures, mostly of non-metals, VASP's single points repeated 133 of r²SCAN+rVV10's barriers to 0.008 eV on average (1% of their mean size), and 159 reaction energies to 0.012 eV (1%). A finer k-mesh moved such values by under 0.01 eV on average (under 1%), and by 0.17 eV at most.", "Energies are electronic ones, extrapolated to no smearing, with no zero-point, thermal or entropy terms and no spin–orbit coupling. They hold for this slab and coverage, and the slab's size wasn't varied for this case."], "reacting_bonds": {"site_and_mechanism": "at an OH bonded to one Si and one Sn, with that group's own hydrogen", "bonds_to_form": ["H98–Cl102"], "bonds_to_break": ["O97–H98"], "bonds_free_to_break_or_stay": ["Sn101–Cl102"]}, "outcome": "One saddle was found on the path. The path's largest rise is from the surface before the step to the products apart.", "values": [{"quantity": "barrier", "definition": "The energy of the saddle less that of the surface before the step. The path itself starts 0.28 eV above the latter, and no barrier between those two was calculated.", "eV": {"r²SCAN+rVV10": 0.91, "CCSD(T) on a cluster": 1.01, "HSE06-D3(BJ)": 0.89, "rev-vdW-DF2": 0.83, "RPBE": 0.93, "ωB97M-V": 1.04}, "agreement": "The slab's 4 methods with dispersion span 0.21 eV, or 23% of r²SCAN+rVV10's value.", "zero_point_term_to_add_eV": {"r²SCAN+rVV10": -0.08}}, {"quantity": "reverse barrier", "definition": "The energy of the saddle less that of the path's end.", "eV": {"r²SCAN+rVV10": 0.34, "CCSD(T) on a cluster": 0.53, "HSE06-D3(BJ)": 0.4, "rev-vdW-DF2": 0.38, "RPBE": 0.39, "ωB97M-V": 0.44}, "agreement": "The slab's 4 methods with dispersion span 0.10 eV, or 29% of r²SCAN+rVV10's value.", "zero_point_term_to_add_eV": {"r²SCAN+rVV10": 0.0}}, {"quantity": "largest rise", "definition": "Each method's own largest rise from one state to a later one, between the reactants and the products, among the states that it calculated. In r²SCAN+rVV10 it's from the surface before the step to the products apart.", "eV": {"r²SCAN+rVV10": 0.98, "CCSD(T) on a cluster": 1.01, "HSE06-D3(BJ)": 0.89, "rev-vdW-DF2": 0.83, "RPBE": 0.93, "ωB97M-V": 1.04}, "agreement": "The slab's 4 methods with dispersion span 0.21 eV, or 21% of r²SCAN+rVV10's value.", "zero_point_term_to_add_eV": {"r²SCAN+rVV10": -0.14}}, {"quantity": "reaction energy", "definition": "The energy of the products apart less that of the surface before the step. It's negative where the step releases energy. The surface after was relaxed from this path's end, and may not be in its lowest form.", "eV": {"r²SCAN+rVV10": 0.98, "CCSD(T) on a cluster": 0.82, "HSE06-D3(BJ)": 0.88, "rev-vdW-DF2": 0.82, "RPBE": 0.55, "ωB97M-V": 0.93}, "agreement": "The slab's 4 methods with dispersion agree on the sign, and span 0.16 eV, or 16% of r²SCAN+rVV10's value. RPBE, without dispersion, has the same sign as r²SCAN+rVV10.", "zero_point_term_to_add_eV": {"r²SCAN+rVV10": -0.14}}, {"quantity": "reaction energy before anything leaves", "definition": "The energy of the path's end less that of the surface before the step.", "eV": {"r²SCAN+rVV10": 0.57, "CCSD(T) on a cluster": 0.48, "HSE06-D3(BJ)": 0.49, "rev-vdW-DF2": 0.45, "RPBE": 0.53, "ωB97M-V": 0.59}, "agreement": "The slab's 4 methods with dispersion agree on the sign, and span 0.14 eV, or 25% of r²SCAN+rVV10's value. RPBE, without dispersion, has the same sign as r²SCAN+rVV10.", "zero_point_term_to_add_eV": {"r²SCAN+rVV10": -0.08}}, {"quantity": "desorption energy of what leaves", "definition": "The energy of the products apart less that of the path's end. It includes the surface's relaxation afterwards, and no barrier to it was searched for.", "eV": {"r²SCAN+rVV10": 0.41, "CCSD(T) on a cluster": 0.34, "HSE06-D3(BJ)": 0.39, "rev-vdW-DF2": 0.37, "RPBE": 0.02, "ωB97M-V": 0.34}, "agreement": "The slab's 4 methods with dispersion agree on the sign, and span 0.07 eV, or 17% of r²SCAN+rVV10's value.", "zero_point_term_to_add_eV": {"r²SCAN+rVV10": -0.06}}], "rate_constants": {"about": "log₁₀ of rates in s⁻¹ over one saddle at one site, by harmonic transition-state theory. Each takes its method's energies, and r²SCAN+rVV10's quantum vibrations of the atoms that the zero-point terms cover, with those under 50 cm⁻¹ raised to that. The spread is that of the methods with dispersion. It isn't the whole error, since tunnelling, other paths, anharmonic motion and the other atoms' entropy are left out. None is given where a barrier is too low for the theory, or from a molecule that the method binds by under 3kT. They haven't been checked against measurements, and aren't rates of growth or etching.", "tables": [{"of": "From the surface before the step over the saddle.", "rates": [{"celsius": 100, "log10_per_second": {"r²SCAN+rVV10": 1.2, "CCSD(T) on a cluster": -0.2, "HSE06-D3(BJ)": 1.3, "rev-vdW-DF2": 2.2, "RPBE": 0.9, "ωB97M-V": -0.6}, "spread_in_decades": 2.8}, {"celsius": 200, "log10_per_second": {"r²SCAN+rVV10": 3.5, "CCSD(T) on a cluster": 2.4, "HSE06-D3(BJ)": 3.6, "rev-vdW-DF2": 4.3, "RPBE": 3.3, "ωB97M-V": 2.1}, "spread_in_decades": 2.2}, {"celsius": 300, "log10_per_second": {"r²SCAN+rVV10": 5.0, "CCSD(T) on a cluster": 4.1, "HSE06-D3(BJ)": 5.1, "rev-vdW-DF2": 5.7, "RPBE": 4.8, "ωB97M-V": 3.9}, "spread_in_decades": 1.8}, {"celsius": 400, "log10_per_second": {"r²SCAN+rVV10": 6.0, "CCSD(T) on a cluster": 5.3, "HSE06-D3(BJ)": 6.1, "rev-vdW-DF2": 6.6, "RPBE": 5.9, "ωB97M-V": 5.1}, "spread_in_decades": 1.5}]}, {"of": "Backwards from the path's end over the saddle. The molecule can desorb instead, so this doesn't rank gases by how readily they react.", "rates": [{"celsius": 100, "log10_per_second": {"r²SCAN+rVV10": 7.4, "CCSD(T) on a cluster": 4.9, "HSE06-D3(BJ)": 6.5, "rev-vdW-DF2": 6.9, "RPBE": null, "ωB97M-V": 6.0}, "spread_in_decades": 2.5}, {"celsius": 200, "log10_per_second": {"r²SCAN+rVV10": 8.3, "CCSD(T) on a cluster": 6.3, "HSE06-D3(BJ)": 7.7, "rev-vdW-DF2": 7.9, "RPBE": null, "ωB97M-V": 7.2}, "spread_in_decades": 2.0}, {"celsius": 300, "log10_per_second": {"r²SCAN+rVV10": 8.9, "CCSD(T) on a cluster": 7.3, "HSE06-D3(BJ)": 8.4, "rev-vdW-DF2": 8.6, "RPBE": null, "ωB97M-V": 8.0}, "spread_in_decades": 1.6}, {"celsius": 400, "log10_per_second": {"r²SCAN+rVV10": 9.3, "CCSD(T) on a cluster": 8.0, "HSE06-D3(BJ)": 8.9, "rev-vdW-DF2": 9.1, "RPBE": null, "ωB97M-V": 8.6}, "spread_in_decades": 1.3}]}]}, "notes": ["A separate search over sites and conformers found no product of this equation alone that lies more than 0.05 eV below this path's."], "states": {"about": "All of these are r²SCAN+rVV10's, unless a key names another method. An atom's number is its place in the cell, and a bonded neighbour is any atom within about 1.3 times the sum of the covalent radii, which at a saddle can be a mere contact. Energies count from the surface before the step, with any arriving gas far away. An imaginary wavenumber is from DFT's curvature along a direction that the optimiser's model gave, so its size is a lower limit. Stiff vibrations are the harmonic ones above 1300 cm⁻¹, of the atoms around the reacting bonds alone. A slab's gap and edges are those of the whole thin slab at its k-points, surface states and underside included, so they aren't the material's own. Where a molecule has no bound empty level, its LUMO is a state of its box. The dipole is the whole cell's, and is positive where its positive end is on top.", "in_order": [{"state": "the surface before the step", "is": "a minimum", "energy_eV": 0.0, "lengths_Å": {"H98–Cl102": 3.54, "O97–H98": 0.97, "Sn101–Cl102": 2.33}, "stiff_vibrations_per_cm": [3782], "bonded_neighbours_Å": {"O97": "H98 0.97, Si74 1.66, Sn101 2.33", "H98": "O97 0.97", "Sn101": "O96 1.94, O97 2.33, Cl103 2.31, Cl102 2.33, Cl104 2.35", "Cl102": "Sn101 2.33"}, "bader_charges_e": {"O97": -1.43, "H98": 0.64, "Sn101": 2.28, "Cl102": -0.56}, "gap_eV": {"r²SCAN+rVV10": 4.63, "HSE06-D3(BJ)": 5.65}, "band_edges_from_the_vacuum_eV": {"r²SCAN+rVV10": {"highest_filled": -8.31, "lowest_empty": -3.68}, "HSE06-D3(BJ)": {"highest_filled": -9.02, "lowest_empty": -3.38}}, "dipole_e_Å": -0.58}, {"state": "the path's start", "is": "a minimum", "energy_eV": 0.28, "lengths_Å": {"H98–Cl102": 2.35, "O97–H98": 0.97, "Sn101–Cl102": 2.34}}, {"state": "the saddle", "is": "a saddle", "energy_eV": 0.91, "lengths_Å": {"H98–Cl102": 1.66, "O97–H98": 1.11, "Sn101–Cl102": 3.02}, "angles_deg": {"O97–H98–Cl102": 154, "Sn101–Cl102–H98": 52}, "imaginary_wavenumber_per_cm": 108, "stiff_vibrations_per_cm": [1637], "bonded_neighbours_Å": {"O97": "H98 1.11, Si74 1.66, Sn101 2.05", "H98": "O97 1.11, Cl102 1.66", "Sn101": "O96 1.92, O97 2.05, Cl104 2.27, Cl103 2.30, Cl102 3.02", "Cl102": "H98 1.66, Sn101 3.02"}, "bader_charges_e": {"O97": -1.44, "H98": 0.58, "Sn101": 2.31, "Cl102": -0.66}, "gap_eV": {"r²SCAN+rVV10": 3.79, "HSE06-D3(BJ)": 4.75}, "dipole_e_Å": -0.72}, {"state": "the path's end", "is": "a minimum", "energy_eV": 0.57, "lengths_Å": {"H98–Cl102": 1.32, "O97–H98": 1.75, "Sn101–Cl102": 3.92}, "stiff_vibrations_per_cm": [2443], "bonded_neighbours_Å": {"O97": "Si74 1.62, Sn101 1.96", "H98": "Cl102 1.32", "Sn101": "O96 1.93, O97 1.96, Cl104 2.28, Cl103 2.28", "Cl102": "H98 1.32"}, "bader_charges_e": {"O97": -1.47, "H98": 0.39, "Sn101": 2.31, "Cl102": -0.4}, "gap_eV": {"r²SCAN+rVV10": 4.48, "HSE06-D3(BJ)": 5.74}, "dipole_e_Å": -0.59}, {"state": "the surface after the step", "is": "a minimum", "bonded_neighbours_Å": {"O97": "Si74 1.61, Sn101 1.93", "Sn101": "O97 1.93, O96 1.94, Cl104 2.28, Cl103 2.29"}, "bader_charges_e": {"O97": -1.48, "Sn101": 2.32}, "gap_eV": {"r²SCAN+rVV10": 4.65, "HSE06-D3(BJ)": 5.9}, "band_edges_from_the_vacuum_eV": {"r²SCAN+rVV10": {"highest_filled": -8.35, "lowest_empty": -3.69}, "HSE06-D3(BJ)": {"highest_filled": -9.26, "lowest_empty": -3.36}}, "dipole_e_Å": -0.53}, {"state": "the leaving gas", "is": "a molecule of HCl", "lengths_Å": {"H98–Cl102": 1.28}, "stiff_vibrations_per_cm": [2970], "bonded_neighbours_Å": {"H98": "Cl102 1.28", "Cl102": "H98 1.28"}, "bader_charges_e": {"H98": 0.29, "Cl102": -0.29}, "homo_lumo_gap_eV": {"r²SCAN+rVV10": 7.77, "HSE06-D3(BJ)": 8.29}}]}, "structures": {"about": "Positions in Å of the reacting groups and the atoms that hold them, with the vacuum along +z. The slab is periodic in its plane, so two bonded atoms may be printed a cell apart. The minima and saddles are r²SCAN+rVV10's.", "the path's start": "Si74 7.43 1.82 14.82; O96 8.27 5.21 15.69; O97 7.35 2.72 16.19; H98 7.54 2.23 17.00; Sn101 7.10 4.95 17.24; Cl102 7.99 3.55 18.89; Cl103 4.88 4.68 16.70; Cl104 7.24 6.91 18.46", "the saddle": "Si74 7.41 1.72 14.81; O96 8.31 5.12 15.56; O97 7.38 2.49 16.27; H98 8.35 2.48 16.82; Sn101 6.99 4.44 16.78; Cl102 9.58 3.18 17.69; Cl103 4.91 4.58 15.83; Cl104 6.79 5.05 18.96", "the path's end": "Si74 7.40 1.77 14.86; O96 8.22 5.21 15.63; O97 7.27 2.63 16.23; H98 8.76 2.65 17.15; Sn101 6.58 4.46 16.34; Cl102 9.89 2.92 17.77; Cl103 4.70 4.76 15.07; Cl104 6.27 4.93 18.55"}, "run_times": ["search for the lowest product with the learned potential PET-MAD and D3(BJ), 2 runs (104 to 106 atoms): 404 to 477 s each on 16 vCPUs (AMD EPYC).", "first guesses at the step's saddles with the learned potential PET-MAD and D3(BJ), 2 runs (104 to 106 atoms): 325 to 463 s each on 16 vCPUs (AMD EPYC).", "relaxations with a learned potential, and not DFT, 2 runs (102 to 104 atoms): 18 to 26 s each on one shared H100.", "checks of the proposed structures with the learned potential PET-MAD and D3(BJ), 3 runs (104 to 106 atoms): 46 to 167 s each on 8 vCPUs (AMD EPYC).", "r²SCAN+rVV10 relaxation in our DFT code, with the learned potential PET-MAD choosing the steps, 11 runs (101 to 104 atoms): 32 to 115 s each on 16 vCPUs (AMD EPYC, Intel Xeon).", "r²SCAN+rVV10 single point in our DFT code, with a search for lower electronic states, 15 runs (101 to 104 atoms): 40 to 144 s each on 16 vCPUs (AMD EPYC, Intel Xeon, Intel Xeon 6975P-C).", "r²SCAN+rVV10 relaxation of a molecule in our DFT code, with the learned potential PET-MAD choosing the steps, 2 runs (2 to 5 atoms): 16 to 23 s each on 8 vCPUs (AMD EPYC).", "r²SCAN+rVV10 single point of a molecule in our DFT code, with a search for lower electronic states, 2 runs (2 to 5 atoms): 18 to 26 s each on 8 vCPUs (AMD EPYC).", "search for the step's paths with the learned potential PET-MAD and D3(BJ) (104 atoms): 3,109 s on 16 vCPUs (AMD EPYC).", "searches for saddles and their ends with a learned potential, and not DFT, 3 runs (104 atoms): 29 to 70 s each on one shared H100.", "turning groups about their bonds, with no energies: 4 s on 4 vCPUs (AMD EPYC).", "r²SCAN+rVV10 search for saddles and their ends in our DFT code, with the learned potential PET-MAD choosing the steps (104 atoms): 1,642 s on 16 vCPUs (Intel Xeon).", "rev-vdW-DF2 single point of a molecule in our DFT code, with a search for lower electronic states (2 atoms): 17 s on 8 vCPUs (AMD EPYC).", "RPBE single point of a molecule in our DFT code, with a search for lower electronic states (2 atoms): 10 s on 8 vCPUs (AMD EPYC).", "HSE06-D3(BJ) single point of a molecule in our DFT code, with a search for lower electronic states (2 atoms): 17 s on 8 vCPUs (AMD EPYC).", "ωB97M-V single point of a molecule in our DFT code, with a search for lower electronic states (2 atoms): 38 s on 8 vCPUs (AMD EPYC).", "rev-vdW-DF2 single point in our DFT code, with a search for lower electronic states (104 atoms): 73 s on 16 vCPUs (Intel Xeon).", "RPBE single point in our DFT code, with a search for lower electronic states (104 atoms): 28 s on 16 vCPUs (Intel Xeon).", "HSE06-D3(BJ) single point in our DFT code, with a search for lower electronic states (104 atoms): 19 s on one H100.", "ωB97M-V single point in our DFT code, with a search for lower electronic states (104 atoms): 28 s on one H100.", "rev-vdW-DF2 single points on 3 structures in our DFT code, with a search for lower electronic states (104 atoms): 97 s on 16 vCPUs (AMD EPYC).", "RPBE single points on 3 structures in our DFT code, with a search for lower electronic states (104 atoms): 54 s on 16 vCPUs (AMD EPYC).", "HSE06-D3(BJ) single points on 3 structures in our DFT code, with a search for lower electronic states (104 atoms): 59 s on one H100.", "ωB97M-V single points on 3 structures in our DFT code, with a search for lower electronic states (104 atoms): 87 s on one H100.", "r²SCAN+rVV10 force constants by finite differences in our DFT code, 4 runs (102 to 104 atoms): 241 to 352 s each on 16 vCPUs (AMD EPYC).", "r²SCAN+rVV10 force constants by finite differences in our DFT code (2 atoms): 32 s on 8 vCPUs (AMD EPYC).", "single points of a molecule or a capped cluster in HSE06-D3(BJ), ωB97M-V, r²SCAN+rVV10, in a triple-zeta basis, in our DFT code, 5 runs (2 to 12 atoms): 4 to 19 s each on 8 vCPUs (AMD EPYC, Intel Xeon).", "CCSD(T) of a molecule or a capped cluster in a triple-zeta basis, with MP2 in a quadruple-zeta one, in our DFT code, 4 runs (10 to 12 atoms): 39 to 72 s each on 16 vCPUs (AMD EPYC, Intel Xeon).", "CCSD(T) of a molecule or a capped cluster in a triple-zeta basis, with MP2 in a quadruple-zeta one, in our DFT code (2 atoms): 10 s on 8 vCPUs (Intel Xeon)."]}